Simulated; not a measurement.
{"formula": "SrCa2LaPt", "space_group": "P4/mmm", "property": "vacancy", "of": {"defect": "Ca vacancy", "ends_as": "Sr on Ca's site beside a vacancy of Sr", "charge": 0}, "method": {"name": "r²SCAN supercell, relaxed in a fixed cell", "program": "dft", "known_error": "In 25 pure metals the vacancy's energy was 0.3 eV from the measured one on average and up to 1.1 eV off; no alloy or metallic compound was checked, and of magnetic compounds only two oxides, whose O vacancies were 0.3 and 0.9 eV too high."}, "notes": ["It is in a supercell of 60 atoms that repeats every 11.7 Å.", "The values leave out spin–orbit coupling."], "caution": "Some of these results are doubtful; see the notes after them.", "values": {"formation_energy_with_its_atom_put_in_its_element_eV": 1.14, "the_same_with_no_atom_moved_eV": 2.24, "element_as": "fcc Ca (space group Fm-3m)", "change_of_net_moment_muB": null}, "structure": {"cell": {"a": 5.842, "c": 5.613}, "sites": [["Sr", "1a", 0, 0, 0], ["Ca", "2e", 0, 0.5, 0.5], ["La", "1c", 0.5, 0.5, 0], ["Pt", "1d", 0.5, 0.5, 0.5]], "relaxed_in": "r²SCAN", "starting_structure": "a calculated one from the Alexandria database"}, "ground_state": {"method": "r²SCAN", "program": "dft", "energy_above_hull_meV_per_atom": 32, "magnetic_order": null}, "notes_on_the_results": {"notes": ["Relaxing moves the nearest atoms: 2 Pt by 0.07 Å outwards. One Sr atom moves into the empty site and leaves its own, so the defect is an antisite beside a vacancy of Sr. The distances that shorten by 0.4 Å or more, to under 3.6 Å, are 2 Pt–Sr from 4.99 to 3.00 Å.", "A learned potential (PET-OMat) gave DFT its first guess, and found no other low minimum by pushing the atoms around this vacancy. The potential also relaxed nearby atoms of other elements into the empty site. Only its lowest result was a further starting structure for DFT, with one Sr moved in from 4.1 Å away. That led to the lowest form. A form with the site still empty could persist behind a barrier, which wasn't calculated. Such a search can miss a still lower form. Also relaxed: the same site from its first guess, 0.68 eV higher (its largest move is Sr's 0.87 Å).", "It came out with a moment of 0.4 μB, which isn't settled, since r²SCAN gives false moments to some non-magnetic metals.", "The crystal lies above a mixture that has elemental Ca, so Ca's chemical potential in it may be above the element's, which would raise the energy by as much."]}, "run_times": {"this_property": ["The learned potential PET-OMat, relaxations of a supercell with a vacancy (59 atoms, 1 defect position): 51 s on 16 vCPUs (Intel Xeon).", "r²SCAN relaxation in a fixed cell, 2 runs (59 atoms, 8 k-points): 75 s (7 steps) and 87 s (9 steps) on 16 vCPUs (Intel Xeon).", "r²SCAN single point, 6 runs (59 atoms): from 42 s (8 k-points) to 7.3 min (8 k-points, spin-polarised) on 16 vCPUs, summing to 22 min.", "r²SCAN single point, 2 runs (5 atoms): 6 s (96 k-points) and 13 s (768 k-points) on 4 vCPUs (AMD EPYC).", "r²SCAN relaxation in a fixed cell (59 atoms, 8 k-points, 4 steps): 5.5 min on 4 vCPUs (Intel Xeon).", "r²SCAN relaxation in a fixed cell, 2 runs (8 k-points): 1.9 min (60 atoms, 5 steps) and 14 min (59 atoms, spin-polarised, 2 steps) on 16 vCPUs (Intel Xeon).", "r²SCAN single point, 4 runs (59 atoms, 8 k-points, spin-polarised): 14 to 26 min each on 16 vCPUs (Intel Xeon), summing to 87 min.", "r²SCAN single point (59 atoms, 64 k-points, spin-polarised): 51 min on 32 vCPUs (Intel Xeon).", "Together these used 61 vCPU-hours.", "Its runs, timed or not, include those on the perfect crystal, but not any shared ones behind its element's energy.", "Besides those, the learned potential PET-OMat, relaxations with an atom of another element moved into the empty site: 10 min on 16 vCPUs (AMD EPYC), for 64 vacancies at once."]}}